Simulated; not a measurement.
{"formula": "VB", "space_group": "I4_1/amd", "property": "Bader charges", "method": {"name": "r²SCAN, with Bader's analysis of the density", "program": "our DFT code", "known_error": "In our tests on over 100 crystals, our DFT code's and VASP's mean charges of an element differed by 0.01 e in the median, and by about 0.3 e at most, in perchlorates, where our DFT code's match a calculation with all the electrons."}, "notes": ["A Bader charge is not an oxidation state: in a salt it's usually smaller, and in an alloy it also counts how the atoms share the space.", "Our own script averages the atoms' charges, and gives any maximum of the density on a bond between two like atoms of a non-metal or metalloid to those atoms.", "Electrons between the atoms, as in an electride, count as an atom's unless the density has a maximum there."], "structure": {"origin_choice": 2, "cell": {"a": 2.988, "c": 16.054}, "sites": [["V", "8e", 0, 0.25, 0.0743], ["B", "8e", 0, 0.25, 0.2189]], "relaxed_in": "r²SCAN", "starting_structure": "a guess, made by putting other elements into another crystal's structure, and relaxing or resizing it with learned potentials"}, "values": {"mean_charges_e": {"V": 1.08, "B": -1.08}, "mean_basin_volumes_Å3": {"V": 8.9, "B": 9.0}}, "ground_state": {"method": "r²SCAN", "program": "our DFT code", "energy_above_hull_meV_per_atom": 11, "magnetic_order": "none"}, "notes_on_the_results": {"notes": ["The remaining notes are on the crystal's structure and ground state.", "The crystal lies 11 meV per atom above another structure of this formula, a measured one (COD 2107291) in space group Cmcm."]}, "run_times": {"this_property": ["Our DFT code, r²SCAN single point with Bader charges (8 atoms, 1,152 k-points): 19 s on 4 vCPUs (AMD EPYC)."]}}